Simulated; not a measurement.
{"film": "amorphous In–Ga oxide (In:Ga = 2:1)", "defect": "an oxygen vacancy", "series": "Oxygen vacancies in amorphous In–Ga oxide (In:Ga = 2:1), from site to site", "method": "Plane-wave PAW DFT in our DFT code, at the one k-point (¼, ¼, ¼) and at the film's own fixed lattice. r²SCAN found the structures, with the middle of a smooth cutoff at 330 eV in the searches and then at 540 eV. HSE06, DD-PBE0 and HISS are single points at those structures, at 510 eV. DD-PBE0 has 1/ε∞ = 0.259 of exact exchange, by the film's calculated ε∞, and HISS is a double range-separated hybrid. An even number of electrons was relaxed without spin, and then tested for a lower magnetic state in r²SCAN, but in the hybrids only at saddles with a narrow gap. \"HSE06, relaxed\" is no single point, but has each structure converged again in HSE06. At each charge DFT relaxed starting structures about the site, and for a full shell that stayed there a learned potential proposed more. The lowest form at the site was taken, which needn't be the lowest in the cell. Where hops were searched, it then settled, step by step, into any lower minimum that it reaches with its electrons kept, either over less than 0.2 eV or, if that minimum is no hop away, by a way no higher than its lowest hop. Values are for the settled form unless they say otherwise. A vacancy lies at that O site of the perfect film which is left over when all O are matched to those by the least movement, so it can move while trapped electrons stay on some of the same metals. An ionised one often settles at another site, and its main level then includes that move. Annealing, which wasn't done, would let an ionised one find lower sites and the glass close up further about it, and so raise its levels. A formation energy has the Fermi level at the conduction edge, counts O from ½O₂ and H from ½H₂ at rest, and has Kumagai and Oba's correction for a charge's images. A level (q/q′) is the Fermi level at which those charges tie. Levels are counted from the same method's conduction edge in the perfect cell, with its atoms at rest, so a negative one is in the gap and a positive one in the band. That edge is at Γ, from a 2×2×2 mesh. Electrons that spread over more than a quarter of the atoms are the band's, and give no value. Atoms' shares and charges, lengths and harmonic wavenumbers are r²SCAN's. A free energy adds the ideal gas and three modes for each atom that comes or goes, and no other change in the film's vibrations or edges. To see whether the glass itself had relaxed, each full shell's form was undone, with any missing O put back in the best of up to 25 holes. A form one hop away wasn't, and may include such a gain. It's the end of one of the lowest few hops, and others may end lower. In, Ga and Zn count as bonded to O within 2.65, 2.35 and 2.5 Å, and to H within 2.45, 2.2 and 2.25. A bond to O is broken or made if it passes that by 0.15 Å on both sides. Coordinates are in Å from the O, the vacant site, the H or the middle of two H.", "film's_making": "The film is modelled by 8 cubic, periodic and stoichiometric cells of 180 atoms, with no surface and no hydrogen of their own. A learned potential cooled each from a melt, at 10 K/ps from 1,900 to 700 K, at no pressure. r²SCAN relaxed the cells to zero pressure, though a cube keeps a shear stress of about 1 GPa, and aged them: it put a vacancy (neutral, and +2) or a proton at each O, or a hydride beside each metal atom, relaxed, undid that and relaxed again, and kept any form that was over 0.04 eV lower with no O–O or metal–metal bond. A wider search can still find lower ones. A sputtered or ALD film isn't made so, and its structure may differ.", "known_errors": "At 34 sites r²SCAN's search was repeated with twice the effort and another seed. Of their 60 forms, 49 kept their energy within 0.05 eV. Seven came out lower, by up to 0.4 eV (about 30% of r²SCAN's gap), and four higher, by up to 0.75. Forms in five compositions were relaxed again in cells eight times as large, in r²SCAN at the lower cutoff and with no new search. Some bare vacancies then gave their electrons to the band, and fell by 0.4 to 1.5 eV (30% of r²SCAN's gap or more), so the small cell can hold forms that a film wouldn't. They were all three neutral ones whose filled level lay within 0.3 eV of the conduction edge, three of 13 from there to 0.7, and seven of nine at +1 within 0.6, but none of 13 deeper forms. With electrons kept at the defect, 39 levels moved by 0.05 eV (root mean square; 4% of that gap), and 81 formation energies by 0.06, but 20 others, in which more than five atoms move over 0.5 Å, by 0.18 (15%). At the same structures, 16 r²SCAN levels differed in VASP by 0.04 eV, and 40 formation energies by 0.07 (root mean squares; 3 and 5% of the gap). From each method's conduction edge, 29 levels lay on average 0.57 eV higher in r²SCAN than in the RPA with G₀W₀'s edge, and 0.40 higher in HSE06 (19 and 14% of G₀W₀'s gap). DD-PBE0's and HISS's differed from the RPA's by 2 and 5% of it (root mean squares), though their gaps are 17% wider. Where the ionised vacancy barely stays at its site, how far it settles depends on the search. ", "lab_check": "We found no measured thermodynamic level or formation energy of this defect in an amorphous film, so those and their trends with composition are unchecked. In crystalline ZnO, each method makes the vacancy deep, with no stable +1 charge, as is observed. Its filled level's depth there was 32% (1.0 eV) less than its absorption peak's energy in HSE06, which misses our bar of 0.8 eV, and 9 to 11% less in DD-PBE0 and HISS. With no bar set, 53 neutral vacancies' filled levels in amorphous InGaZnO₄ were compared with the mean optical depths of states in two sorts of transistor, which were put down to vacancies only by comparison with DFT. On average HSE06's were 17 and 31% too shallow, DD-PBE0's 36 and 13% too deep, and HISS's within 15%. HSE06's gap of amorphous InGaZnO₄ is 21% under measured ones, and DD-PBE0's and HISS's are 8 to 9% over.", "cell": {"atoms": "In48 Ga24 O108", "side_Å": 13.21, "film's_density_g/cm³": 6.44}, "site": "cell 7, site 161 (In3), an O that was chosen at random, apart from its cell's others", "that_O_in_the_perfect_film": {"its_metals_(and_how_many_O_each_has)": "In at 2.05 Å (4 O), In at 2.06 Å (6 O), In at 2.14 Å (6 O)", "Bader_charge_e": -1.28, "electron's_potential_energy_over_the_mean_at_O_eV": 0.23, "atoms_within_3.5_Å_xyz": "O 0.00 0.00 0.00; In -0.99 0.08 -1.79; In 1.90 -0.80 -0.11; In -0.31 0.45 2.06; O 1.86 0.14 2.03; O -2.14 -0.66 1.79; O -1.32 2.10 -1.52; O 1.84 -1.49 -2.13; O -1.10 2.50 1.69; O -0.86 -3.12 -0.53; O -2.82 -0.97 -1.47; In -2.52 -2.16 0.27; O 3.08 1.12 -0.73; O 1.65 -2.67 1.27; In -0.39 3.39 -0.12; O 0.13 0.04 -3.48"}, "cell's_gap_eV": {"r²SCAN": 1.38, "HSE06": 2.38, "DD-PBE0": 3.15, "HISS": 3.3, "HSE06, relaxed": 2.45}, "calculated_static_permittivity_in_the_correction": 14.8, "charges": [{"charge": "+2", "starting_structures": "25, of which 5 went to another place or bonding", "film's_change": {"furthest_move": "O by 0.65 Å", "move_over_0.5_Å": "2 O", "bonds_broken": "2 In–O", "bonds_made": "1 In–O and 1 Ga–O"}, "atoms_within_3.5_Å_xyz": "In 1.99 -0.85 -0.13; O 1.57 0.33 1.56; In -0.38 0.51 2.26; In -1.30 0.09 -2.15; O -1.27 1.96 -1.38; O -2.04 -0.61 1.69; O 1.83 -1.44 -2.10; O -0.82 -3.00 -0.52; O -1.08 2.50 1.70; O 1.60 -2.61 1.26; O 3.11 1.08 -0.75; In -2.56 -2.20 0.27; O -2.90 -1.03 -1.47; In -0.34 3.41 -0.10", "formation_energy_eV": {"r²SCAN": 3.53, "HSE06": 3.6, "DD-PBE0": 4.3, "HISS": 4.67, "HSE06, relaxed": 3.66}, "of_which_the_images'_correction_in_r²SCAN_eV": 0.34, "a_lower_form_one_hop_away": {"hop": "the vacancy moves", "barrier_in_r²SCAN_eV": 0.22, "formation_energy_eV": {"r²SCAN": 2.19, "HSE06": 2.2, "DD-PBE0": 2.89, "HISS": 3.14, "HSE06, relaxed": 2.27}}}, {"charge": "+1", "starting_structures": "3", "trapped_electrons": {"of_the_highest_filled_level": "In with 3 O has 25% (and gains 0.43 e), In with 5 O has 11% (and gains 0.23 e)", "closest_of_those_metals": "In–In at 3.21 Å, against 3.46 in the perfect film"}, "film's_change": {"furthest_move": "O by 0.64 Å", "move_over_0.5_Å": "1 O", "bonds_broken": "2 In–O", "bonds_made": "1 Ga–O"}, "trapped_electrons'_Kohn–Sham_level_eV": {"r²SCAN": -0.72, "HSE06": -1.24, "DD-PBE0": -1.96, "HISS": -1.83, "HSE06, relaxed": -1.23}, "formation_energy_eV": {"r²SCAN": 3.5, "HSE06": 3.5, "DD-PBE0": 3.88, "HISS": 4.33, "HSE06, relaxed": 3.53}, "of_which_the_images'_correction_in_r²SCAN_eV": 0.08}, {"charge": "0", "starting_structures": "27", "trapped_electrons": {"of_the_highest_filled_level": "In with 3 O has 23% (and gains 0.70 e), In with 5 O has 12% (and gains 0.39 e)", "closest_of_those_metals": "In–In at 2.89 Å, against 3.46 in the perfect film"}, "film's_change": {"furthest_move": "In by 0.43 Å"}, "atoms_within_3.5_Å_xyz": "In -0.68 0.01 -1.50; In 1.77 -0.78 -0.18; In -0.34 0.49 2.20; O 1.73 0.21 1.88; O -2.06 -0.62 1.72; O -1.25 2.04 -1.43; O -1.07 2.49 1.71; O -2.73 -0.91 -1.48; O 1.87 -1.49 -2.19; O -0.86 -3.13 -0.55; O 1.59 -2.64 1.26; In -2.53 -2.17 0.22; O 3.05 1.15 -0.74; In -0.37 3.43 -0.11; O 0.06 -0.01 -3.45", "trapped_electrons'_Kohn–Sham_level_eV": {"r²SCAN": -0.63, "HSE06": -1.15, "DD-PBE0": -1.86, "HISS": -1.66, "HSE06, relaxed": -1.23}, "formation_energy_eV": {"r²SCAN": 3.22, "HSE06": 3.03, "DD-PBE0": 3.07, "HISS": 3.51, "HSE06, relaxed": 3.04}}], "level_(+2/0)_from_the_conduction_edge_eV": {"r²SCAN": -0.15, "HSE06": -0.28, "DD-PBE0": -0.62, "HISS": -0.58, "HSE06, relaxed": -0.31}, "that_level_with_the_lower_forms_one_hop_away_eV": {"r²SCAN": 0.52, "HSE06": 0.42, "DD-PBE0": 0.09, "HISS": 0.19, "HSE06, relaxed": 0.38}, "stable_charge_at_the_conduction_edge,_before_any_hop": {"r²SCAN": "0", "HSE06": "0", "DD-PBE0": "0", "HISS": "0", "HSE06, relaxed": "0"}, "those_methods_agree_on_it": true, "levels_with_every_charge_at_the_chosen_site_eV": {"(+2/+1)": {"r²SCAN": -0.03, "HSE06": -0.09, "DD-PBE0": -0.42, "HISS": -0.34, "HSE06, relaxed": -0.13}, "(+1/0)": {"r²SCAN": -0.28, "HSE06": -0.47, "DD-PBE0": -0.81, "HISS": -0.82, "HSE06, relaxed": -0.5}}, "correlation_energy_U_there,_the_second_electron's_level_less_the_first's_eV": {"r²SCAN": -0.25, "HSE06": -0.38, "DD-PBE0": -0.39, "HISS": -0.48, "HSE06, relaxed": -0.37}, "repeats": [{"method": "r²SCAN in VASP 6.6.1, with its usual PAW potentials (In_d, Ga_d, Zn, O and H), at 600 eV and at the same k-point and structures. Where a filled level lies within 0.5 eV of the conduction edge, the lower of a singlet and a triplet is taken. A charged cell's PBEsol start warns of BRMIX, as it begins from neutral atoms. The gases, the alignment, the gap and the edge are VASP's own, the last two from a run at Γ alone.", "cell's_gap_eV": 1.35, "formation_energy_by_charge_eV": {"+2": 3.66, "0": 3.24}, "level_(+2/0)_from_the_conduction_edge_eV": -0.21}], "notes": ["In r²SCAN, HSE06, DD-PBE0, HISS and relaxed HSE06, the other charge is the stable one after that hop."], "note_on_the_runs": "A run of rough relaxations has up to four, with the time of all and the steps of the longest.", "run_times": ["rough r²SCAN relaxations of a search, in our DFT code, 20 runs (179 to 180 atoms): 45 to 491 s each on 8 vCPUs (AMD EPYC, Intel Xeon).", "relaxations with a learned potential, and not DFT, 2 runs (179 atoms): 7 s each on one shared H100.", "r²SCAN relaxation and single point, in our DFT code, 4 runs (179 to 180 atoms): 283 to 555 s each on 8 vCPUs (AMD EPYC).", "single points in HSE06, DD-PBE0, HISS, with the search for lower states, in our DFT code, 4 runs (179 to 180 atoms): 39 to 152 s each on one H200.", "HSE06 relaxation and single point, in our DFT code, 4 runs (179 to 180 atoms): 22 to 57 s each on one H200.", "the molecule O₂ in each method, in our DFT code (2 atoms): 82 s on one H200.", "r²SCAN force constants by finite differences, in our DFT code (180 atoms): 281 s on 8 vCPUs (AMD EPYC).", "rough r²SCAN relaxations of a search, in our DFT code (180 atoms): 7 s on one H200.", "r²SCAN relaxation and single point, in our DFT code (180 atoms): 15 s on one H200.", "single points in r²SCAN, HSE06, DD-PBE0, HISS, with the search for lower states, in our DFT code (180 atoms): 129 s on one H200.", "single points in HSE06, with the search for lower states, in our DFT code (180 atoms): 40 s on one H200."]}